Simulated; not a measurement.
{"formula": "Y3Zn2In2", "space_group": "C2/m", "property": "optical response and colour of a metal", "method": {"name": "r²SCAN", "program": "dft", "known_error": "In our tests on 21 metals, its reflectance near 633 nm missed the measured one by 4 percentage points in the median, but by 19 to 28 in copper, TiN and AuAl₂, and in an earlier test by 38 in VN."}, "notes": ["The spectrum is that of independent particles, without local fields or spin–orbit coupling. The free electrons' damping isn't calculated, but taken as 0.1 eV. The transitions between bands are smeared by 0.1 eV, and their lifetimes, which would smooth peaks and dips, are left out.", "A reflectance is a flat surface's at normal incidence, and the colour is that of its mirror reflection in daylight. They and ε are means over polarisations. The film is free-standing and has that mean ε, and the sunlight is AM1.5G. The sphere is far smaller than the wavelength, and a value for a range is a mean over photon energy.", "The lowest plasmon is taken as the first energy at which ε₁ rises through zero with an ε₂ under 2, or under 5 if that zero is sharp. The strongest peak of energy loss can lie far higher. Over 8 eV ε₁ often grazes zero, so the plasmon can be many eV wide, and another zero could have counted. Its energy hasn't been tested against measurement."], "values": {"unscreened_plasma_energy_of_free_electrons_eV": 3.12, "least_unscreened_plasma_energy_over_polarisations_eV": 2.33, "polarisation_of_plasmon_and_onset": "in the direction in which the crystal conducts best", "lowest_plasmon_eV": 12.6, "interband_onset_eV": null, "reflectance_percent": {"450 nm": 36, "550 nm": 43, "633 nm": 53, "650 nm": 54}, "permittivity_at_633_nm": {"ε1": -4.3, "ε2": 10}, "interband_ε2": {"0.5 eV": 57, "0.75 eV": 54, "1 eV": 43, "1.25 eV": 25, "1.5 eV": 17, "2 eV": 9.7, "3 eV": 9.2, "5 eV": 9.6}, "plasmonic_quality_−ε1/ε2_at_633_nm": 0.42, "colour_CIELAB": {"L*": 72, "a*": 7, "b*": 9, "C*": 11}, "sunlight_absorbed_by_an_opaque_piece_percent": 44, "daylight_through_a_10_nm_film_percent": 45, "width_of_hyperbolic_range_eV": 0.0, "absorption_of_a_small_sphere_in_water_um2_per_um3": {"400 to 700 nm": 24, "700 to 1350 nm": 6.6}, "mean_interband_ε2_from_800_to_2500_nm": 39}, "structure": {"cell": {"a": 11.042, "b": 4.434, "c": 7.447, "beta": 108.23}, "sites": [["Y", "2a", 0, 0, 0], ["Y", "4i", 0.1674, 0, 0.639], ["Zn", "4i", 0.3104, 0, 0.0458], ["In", "4i", 0.4557, 0, 0.6799]], "relaxed_in": "r²SCAN", "starting_structure": "a calculated one from the Alexandria database"}, "ground_state": {"method": "r²SCAN", "program": "dft", "energy_above_hull_meV_per_atom": 54, "magnetic_order": "none"}, "notes_on_the_results": {"notes": ["The free electrons' plasma energy is 3.12 eV (3.5 at 32° from c, 3.4 along b and 2.3 at 51° from a). The plasmon is given for light polarised in the direction in which the crystal conducts best. That polarisation's ε₁ first rises through zero at 0.44 eV, but with an ε₂ of 77 that is too damped to count as a plasmon. The lowest zero that is sharp, or has little loss, is the plasmon at 12.60 eV.", "Up to 8 eV, the mean ε₂ of the transitions between bands has a local peak of 11 at 4.8 eV. For light polarised in the direction in which the crystal conducts best, the ε₂ of the transitions between bands is already over 1 at 0.3 eV, the lowest energy that is looked at, so no onset is given. A clear window, in which it stays under 1 just above the plasmon, is looked for only where the plasmon lies under 5 eV.", "At 633 nm, by axis, ε is −6.9 + 10i at 13° from c, −4.6 + 11i at 31° from a and −1.3 + 9.3i along b. Depending on the polarisation, the reflectance runs from 44 to 60%, a contrast of 16 points.", "The absorption of a small sphere of it in water has no strong, clear peak between 0.5 and 5 eV, but rises to 54 μm² per μm³ by 5 eV. The sphere's plasmon needs ε₁ near −3.5 and a small ε₂.", "From 3.57 eV to 4.80 eV, ε₁ is negative for one polarisation and positive for another, and that is the widest of several such stretches. But to count as hyperbolic it has to be larger in size than ε₂ in both, and no such range is 0.05 eV wide. Within that stretch it comes nearest at 4.04 eV, where ε is −0.73 + 7.5i at 30° from c and 2.4 + 11i at 49° from a."]}, "run_times": {"this_property": ["r²SCAN single point with independent-particle optics (7 atoms, 400 k-points, 200-point k-mesh for the optics, 107 bands, k·p interpolation between the k-points): 2.3 min on 4 vCPUs (Intel Xeon)."]}}